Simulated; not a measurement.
{"material": "amorphous Ge₄₂Te₅₈", "nominal_atomic_percent": {"Ge": 42.0, "Te": 58.0}, "how_its_cells_were_made": "A learned potential (a NEP) cooled 6 melts of about 100 atoms (starting temperature 1200 K) at 0.7 to 6.3 K/ps, under 0.3 GPa, and another, PET-MAD, annealed them. VASP, in r²SCAN+rVV10 without spin, then relaxed each glass's atoms and volume at 0 K. The melts were cooled under a load, which was chosen to bring six trial glasses near their measured densities. So fast a quench leaves more disorder than a real glass has, and the composition may really crystallise or unmix.", "cell": "Number 5 of 6. One cell's values scatter about the glass's.", "atoms_in_the_cell": {"Ge": 42, "Te": 58}, "structure": {"method": "A learned potential's quench, last relaxed in r²SCAN+rVV10 by our DFT code.", "cubic_cell_side_angstrom": 14.619, "positions_angstrom": {"Ge": [[6.38, 0.99, 5.26], [9.79, 7.77, 11.53], [13.21, 12.3, 2.39], [12.23, 9.97, 8.54], [1.63, 11.25, 8.91], [10.52, 4.27, 4.36], [4.87, 6.53, 7.36], [3.23, 2.96, 2.63], [8.6, 11.94, 3.75], [8.13, 11.86, 10.98], [10.35, 1.95, 12.89], [1.71, 10.25, 3.15], [12.01, 2.85, 7.68], [1.43, 9.35, 13.97], [11.6, 13.32, 12.77], [10.17, 4.87, 0.45], [10.66, 0.44, 1.48], [4.73, 5.04, 4.17], [13.91, 4.07, 6.59], [0.49, 7.55, 7.76], [7.75, 11.63, 6.02], [4.79, 9.74, 11.49], [5.96, 3.22, 8.44], [1.49, 11.46, 12.71], [11.4, 13.25, 5.79], [8.13, 5.83, 2.11], [2.6, 2.17, 10.04], [12.11, 12.17, 9.89], [2.69, 1.19, 13.58], [13.35, 4.37, 10.48], [6.03, 0.72, 1.35], [5.46, 9.35, 3.93], [2.41, 13.44, 1.51], [10.96, 10.43, 0.8], [7.36, 14.0, 8.72], [6.61, 5.63, 11.04], [13.64, 9.51, 0.25], [14.17, 4.91, 3.21], [11.68, 6.62, 7.78], [4.72, 9.04, 7.51], [0.33, 5.94, 13.91], [7.99, 8.51, 13.14]], "Te": [[8.37, 1.68, 7.63], [1.58, 5.44, 1.57], [8.64, 14.5, 3.57], [8.82, 2.38, 0.41], [10.93, 10.66, 3.53], [7.99, 3.41, 3.44], [14.33, 10.81, 10.85], [12.67, 7.14, 14.09], [1.34, 1.39, 1.21], [9.77, 12.83, 0.18], [0.09, 12.82, 14.46], [3.49, 3.67, 13.27], [5.71, 13.23, 6.55], [14.17, 10.55, 6.76], [13.16, 7.73, 9.75], [7.31, 3.08, 11.48], [10.7, 1.28, 5.95], [4.63, 14.13, 13.99], [2.87, 6.24, 5.69], [10.31, 8.78, 7.23], [1.23, 0.43, 11.57], [4.25, 0.46, 3.42], [6.4, 11.35, 2.48], [2.72, 0.47, 7.98], [12.07, 3.6, 2.03], [5.31, 1.34, 10.37], [9.62, 0.02, 11.23], [9.84, 6.78, 3.87], [0.55, 2.84, 4.66], [0.85, 12.68, 3.83], [2.51, 8.69, 9.21], [13.62, 13.26, 7.4], [5.52, 7.09, 2.48], [3.26, 10.16, 5.33], [6.09, 10.58, 9.25], [13.05, 1.76, 9.78], [10.47, 4.51, 12.3], [9.51, 12.35, 7.85], [12.72, 0.17, 3.28], [6.7, 5.15, 6.06], [9.05, 8.54, 0.88], [7.23, 9.02, 5.83], [5.26, 3.34, 0.79], [10.39, 10.44, 11.57], [0.16, 3.69, 12.66], [6.18, 6.64, 13.4], [10.16, 4.61, 8.41], [3.49, 12.1, 11.16], [13.01, 6.29, 5.48], [0.87, 4.88, 8.56], [14.16, 8.83, 2.78], [12.53, 1.01, 13.96], [8.07, 7.17, 9.53], [6.72, 10.87, 13.13], [4.16, 2.42, 6.59], [2.08, 7.29, 12.56], [4.34, 5.24, 9.68], [3.27, 10.18, 1.04]]}}, "density": {"method": "The volume that VASP's r²SCAN+rVV10 gave after the learned potential's quench.", "known_error": "It was about 4% under the measured density in 32 chalcogenide glasses and films.", "g_per_cm3": 5.55}, "thermal_conductivity": {"method": "Calculated by the harmonic theory of Allen and Feldman, in r²SCAN+rVV10 without spin, by our plane-wave PAW DFT code. That relaxed the cell's atoms again at its volume, to 0.003 eV/Å, and found its force constants by perturbation theory, at 300 eV and Γ. They were interpolated to 4×4×4 wavevectors. The long-ranged forces of the Born charges are left out in this cell, where the filled and empty levels at that k-point, which may be a defect's, lie within 0.5 eV, and the levels there are smeared by 0.05 eV. A mode's diffusivity sums its couplings to the others by the heat flux, and we gave that sum's delta function a Gaussian's standard deviation of 0.3 meV, which is four spacings of the lower half of the modes. The modes have Bose–Einstein statistics, and the structure is frozen at every temperature. Anharmonicity, the long free paths of sound waves, any electrons' heat and a film's interfaces are left out.", "known_error": "It usually reads low, and it failed its check on changes. For about 35 chalcogenide glasses and films at room temperature, it gave a median of about 0.75 of the measured value, and 0.6 to 1.15 for eight in ten. Most bulk selenides read about 0.7, as did Ge₂Sb₂Te₅, the best-measured film, while one laboratory's films and two Te-rich glasses mostly read high. It followed the changes among bulk Ge–Ga–Se glasses, but among like tellurides it did worse than assuming none. Other temperatures are unchecked, and many such glasses soften or crystallise below 600 K.", "at_300_k_w_per_m_k": 0.152, "along_x_y_and_z_at_300_k_w_per_m_k": [0.146, 0.152, 0.156], "by_temperature_w_per_m_k": {"100 K": 0.142, "150 K": 0.148, "200 K": 0.15, "250 K": 0.151, "300 K": 0.152, "400 K": 0.152, "500 K": 0.152, "600 K": 0.153}}, "notes_on_the_results": {"remarks": ["3 of the 6 melts showed Bragg peaks at first, and ended amorphous only when cooled again, faster."]}, "run_times": ["r²SCAN+rVV10 relaxation, perturbation theory and Allen–Feldman sums in our DFT code (100 atoms): 1,217 s on 16 vCPUs (AMD EPYC)."]}